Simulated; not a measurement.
{"series": "Binding of C₂H₃N₃, to give Ni(II) with n × 1,2,4-triazole, at a net charge of +2", "what_changes": "the number of ligands, n", "about": "These values are gathered from the members' own records, and the series may have further members that aren't given here. A pair of members is compared in the methods that have both. The methods disagree on it if two put it in opposite orders, each by more than any stated margin, and it's otherwise too close to tell if one is within that margin. Signs are counted likewise. A percentage is null where the mean size is within the margin. Agreement between methods doesn't show that they're right.", "quantities": [{"quantity": "log₁₀ K of binding, with 12 outer waters", "methods_and_checks": ["Single points in def2-TZVPD and SMD water, with any CCSD(T) in a local approximation (DLPNO) and near its basis limit, on B3LYP-D4's structures and vibrations of the lowest forms that a learned potential proposed, at 25 °C. Any CCSD(T) has ωB97M-V's outer waters. All methods share their arrangements, which scatter by about 6 kJ/mol a solute, so small differences between members may be chance. Against 553 binding constants that were measured, or follow from measured constants, ωB97M-V's values with 12 outer waters were 2.5 powers of ten off on average (50% of their mean size), with a mean error of +1.8. The other methods' average misses were: PBE0-D3(BJ) 3.3, r²SCAN-D4 2.9, CCSD(T) 2.5 (on 131). Between like-charged cases that differ only in the ion or the ligand, the 2741 changes were off by 67% of their measured mean size, and 92% of the 1754 of a power of ten or more had the right sign. Within one oxidation state, the 2708 changes were off by 67% of their measured mean size, and 92% of the 1736 of a power of ten or more had the right sign. The check of ωB97M-V, whose marks were 2 powers of ten, 50% and 85%, was missed."], "members": [{"member": "n = 1", "note": "[Ni(H₂O)₆]²⁺ + C₂H₃N₃ ⇌ [Ni(C₂H₃N₃)(H₂O)₅]²⁺ + H₂O.", "ωB97M-V": 4.0, "PBE0-D3(BJ)": 4.7, "r²SCAN-D4": 4.7}, {"member": "n = 2", "note": "[Ni(C₂H₃N₃)(H₂O)₅]²⁺ + C₂H₃N₃ ⇌ [Ni(C₂H₃N₃)₂(H₂O)₄]²⁺ + H₂O.", "ωB97M-V": 3.8, "PBE0-D3(BJ)": 2.6, "r²SCAN-D4": 3.0}], "agreement": {"margin": 0.5, "all methods": {"on_each_member's_sign": {"agree": 2, "disagree": 0}, "on_each_pair's_order": {"agree": 0, "disagree": 0, "too_close_to_tell": 1}}, "PBE0-D3(BJ) against ωB97M-V": {"on_each_member's_sign": {"agree": 2, "disagree": 0}, "on_each_pair's_order": {"agree": 0, "disagree": 0, "too_close_to_tell": 1}, "mean_difference": -0.25, "mean_absolute_difference_as_percent_of_the_mean_size": 24.4, "mean_absolute_difference_in_changes_between_members_as_percent_of_their_mean_size": null}, "r²SCAN-D4 against ωB97M-V": {"on_each_member's_sign": {"agree": 2, "disagree": 0}, "on_each_pair's_order": {"agree": 0, "disagree": 0, "too_close_to_tell": 1}, "mean_difference": -0.05, "mean_absolute_difference_as_percent_of_the_mean_size": 19.2, "mean_absolute_difference_in_changes_between_members_as_percent_of_their_mean_size": null}}}, {"quantity": "log₁₀ K of binding, with no outer waters", "methods_and_checks": ["Single points in def2-TZVPD and SMD water, with any CCSD(T) in a local approximation (DLPNO) and near its basis limit, on B3LYP-D4's structures and vibrations of the lowest forms that a learned potential proposed, at 25 °C. Each species' form was chosen by ωB97M-V, allowing for outer waters, and so needn't be its lowest without them, or in another method. Against 553 binding constants that were measured, or follow from measured constants, ωB97M-V's values with no outer waters were 9.3 powers of ten off on average (185% of their mean size), with a mean error of +9.3. The other methods' average misses were: PBE0-D3(BJ) 10.0, r²SCAN-D4 10.1, LC-ωPBE-D3(BJ) 10.4, CCSD(T) 9.1 (on 188). Between like-charged cases that differ only in the ion or the ligand, the 2741 changes were off by 121% of their measured mean size, and 93% of the 1754 of a power of ten or more had the right sign. Within one oxidation state, the 2708 changes were off by 120% of their measured mean size, and 93% of the 1736 of a power of ten or more had the right sign. The check of ωB97M-V, whose marks were 2 powers of ten, 50% and 85%, was missed."], "members": [{"member": "n = 1", "note": "[Ni(H₂O)₆]²⁺ + C₂H₃N₃ ⇌ [Ni(C₂H₃N₃)(H₂O)₅]²⁺ + H₂O.", "ωB97M-V": 1.6, "PBE0-D3(BJ)": 2.3, "r²SCAN-D4": 2.0, "LC-ωPBE-D3(BJ)": 3.0}, {"member": "n = 2", "note": "[Ni(C₂H₃N₃)(H₂O)₅]²⁺ + C₂H₃N₃ ⇌ [Ni(C₂H₃N₃)₂(H₂O)₄]²⁺ + H₂O.", "ωB97M-V": 2.1, "PBE0-D3(BJ)": 2.2, "r²SCAN-D4": 2.0, "LC-ωPBE-D3(BJ)": 3.0}], "agreement": {"margin": 0.5, "all methods": {"on_each_member's_sign": {"agree": 2, "disagree": 0}, "on_each_pair's_order": {"agree": 0, "disagree": 0, "too_close_to_tell": 1}}, "PBE0-D3(BJ) against ωB97M-V": {"on_each_member's_sign": {"agree": 2, "disagree": 0}, "on_each_pair's_order": {"agree": 0, "disagree": 0, "too_close_to_tell": 1}, "mean_difference": 0.4, "mean_absolute_difference_as_percent_of_the_mean_size": 21.6, "mean_absolute_difference_in_changes_between_members_as_percent_of_their_mean_size": null}, "r²SCAN-D4 against ωB97M-V": {"on_each_member's_sign": {"agree": 2, "disagree": 0}, "on_each_pair's_order": {"agree": 0, "disagree": 0, "too_close_to_tell": 1}, "mean_difference": 0.15, "mean_absolute_difference_as_percent_of_the_mean_size": 13.5, "mean_absolute_difference_in_changes_between_members_as_percent_of_their_mean_size": null}, "LC-ωPBE-D3(BJ) against ωB97M-V": {"on_each_member's_sign": {"agree": 2, "disagree": 0}, "on_each_pair's_order": {"agree": 0, "disagree": 0, "too_close_to_tell": 1}, "mean_difference": 1.15, "mean_absolute_difference_as_percent_of_the_mean_size": 62.2, "mean_absolute_difference_in_changes_between_members_as_percent_of_their_mean_size": null}}}, {"quantity": "the product's shortest bond from the centre to that ligand, in Å", "methods_and_checks": ["B3LYP-D4 in C-PCM water, with no outer waters. Each species' form was chosen by ωB97M-V, allowing for outer waters, and so needn't be its lowest without them, or in another method."], "members": [{"member": "n = 1", "note": "In [Ni(C₂H₃N₃)(H₂O)₅]²⁺.", "B3LYP-D4": 2.047}, {"member": "n = 2", "note": "In [Ni(C₂H₃N₃)₂(H₂O)₄]²⁺.", "B3LYP-D4": 2.055}]}]}